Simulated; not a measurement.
{"formula": "Ag2BeSiTe4", "space_group": "I-4", "property": "lattice thermal conductivity", "of": {"temperature_K": 600}, "method": {"name": "the phonons' Boltzmann equation with three-phonon, four-phonon and isotope scattering, and wave-like tunnelling between branches, on forces from r²SCAN+rVV10", "program": "The DFT code, phono3py 4.13 and FourPhonon 1.3, with our own scripts for the force constants", "known_error": "In our tests near 300 K, some in PBEsol, crystals that were too anharmonic for this method or had imaginary modes came out at 0.3 to 4 times the measured value."}, "notes": ["The crystal is taken as perfectly ordered, and any mixing of its elements on one kind of site, as in a solid solution, would usually lower the conductivity, and greatly if their masses differ widely.", "Wavevectors q are in the reciprocal axes of the conventional cell.", "The values leave out spin–orbit coupling.", "The remaining notes are on the crystal's structure and ground state.", "r²SCAN+rVV10 puts Cu's and Ag's filled d levels too high, so such a compound's gap is typically 0.6 to 1.1 eV too narrow, and can close.", "With spin–orbit coupling a gap in r²SCAN+rVV10 is usually too narrow, so it needn't be nearer the real one than the gap without."], "caution": "Some of these results are doubtful; see the notes after them.", "values": {"conductivity_W_per_m_K": null}, "structure": {"cell": {"a": 6.231, "c": 11.378}, "sites": [["Ag", "2a", 0, 0, 0], ["Ag", "2c", 0, 0.5, 0.25], ["Be", "2b", 0, 0, 0.5], ["Si", "2d", 0, 0.5, 0.75], ["Te", "8g", 0.2119, 0.2455, 0.6205]], "relaxed_in": "r²SCAN+rVV10", "starting_structure": "a calculated one from the Alexandria database"}, "ground_state": {"method": "r²SCAN+rVV10", "program": "dft", "energy_above_hull_meV_per_atom": 4, "magnetic_order": "none"}, "notes_on_the_results": {"notes": ["The conductivity isn't settled, since in displacements as large as thermal motion's at 600 K the cubic forces are 30.4% of the harmonic ones, and we trust force constants of the lattice at rest only up to 30%. Its phonons' widths are on average 6.7% of their frequencies. The fitted force constants give no imaginary phonon.", "The solution itself came to 0.71 W/(m K), as a mean over directions. That and the figures below may be far off, and count as no values. In our tests, crystals that were too anharmonic mostly came out at 0.4 to 0.9 times their measured conductivities, but CuI at 4 times. The force constants were fitted to the forces in 178 randomly displaced supercells, with Born charges found by perturbation theory with r²SCAN.", "By direction, the solution came to 0.75 W/(m K) in the plane of a and b, and 0.63 along c.", "The heat capacity is 1.47 MJ/(m³ K). In displacements as large as classical thermal motion's, the cubic forces are 30% of the harmonic ones. The strongest bonds set that figure, which says little of a loosely held atom. Over all the modes, most of which carry little heat, the phonons' widths are on average 6.7% of their frequencies, and would be 4.1% without four-phonon scattering. Four-phonon collisions make 34% of the scattering of those that carry the heat.", "Half of the heat is carried by phonons below 23 cm⁻¹, and nine tenths below 80, in a spectrum that reaches 453 and whose widest gap runs from 155 to 332. Half is carried by free paths of over 17 nm, in modes that hold 0.58% of the heat capacity. Half is carried by phonons that are faster than 1.6 km/s, and half by those that live longer than 9.8 ps. These medians follow whichever modes still carry the heat, so more scattering can raise them.", "By frequency, in steps of 20 cm⁻¹ from zero, the shares of the heat are 41, 28, 17, 3, 5 and 2%, with 4% above 120. By branch, counted from the lowest at each wavevector, the first 6 carry 28, 24, 16, 4, 12 and 3%, and the other 18 together 12%.", "These are the 8 modes with the largest shares of the heat on this mesh of 1,210 wavevectors, each with its number of equivalent wavevectors, its frequency, speed and lifetime, and their joint share: branch 2 at q = (1/11, 0, 0), ×4, 11 cm⁻¹, 2.1 km/s, 80 ps, 6.2%; branch 3 at q = (1/11, 0, 0), ×4, 17 cm⁻¹, 3.5 km/s, 23 ps, 5.2%; branch 3 at q = (0, 0, 1/5), ×2, 19 cm⁻¹, 3.1 km/s, 45 ps, 5.1%; branch 1 at q = (1/11, 0, 1/5), ×8, 11 cm⁻¹, 1.4 km/s, 61 ps, 4.3%; branch 1 at q = (1/11, 0, 0), ×4, 9 cm⁻¹, 1.9 km/s, 45 ps, 3.1%; branch 1 at q = (1/11, 1/11, 1/5), ×8, 14 cm⁻¹, 1.4 km/s, 39 ps, 2.5%; branch 2 at q = (1/11, 0, 1/5), ×8, 16 cm⁻¹, 1.9 km/s, 18 ps, 2.4%; branch 1 at q = (1/11, 1/11, 0), ×4, 11 cm⁻¹, 1.5 km/s, 60 ps, 2.3%. The modes nearest Γ also stand for the longer waves that the mesh misses, so their shares, and those of the lowest frequencies, depend on the mesh. The four-phonon rates are sampled at random, so the lifetime and share of a mode that is scattered mostly that way can be far off.", "It would be 51% higher without four-phonon scattering, the same with one isotope of each element, and the same by relaxation times, which treat every collision as resisting the flow. Tunnelling between modes gives 19% of it, or 0.13 W/(m K), which is left out of the shares of the heat above. Tunnelling isn't calculated again for any figure in grains, with one isotope or without four-phonon scattering. Our own correction for the longest sound waves, which phono3py's mesh samples poorly, gives 12% of the conductivity. In grains of 100 nm, whose walls scatter every phonon, it is 0.57 W/(m K), or 80% as much.", "At 600 K its phonons are strongly damped. Heat then also shifts their frequencies, which is left out, and can change the value by a third or more.", "A separate calculation of its harmonic spectrum, by frozen waves, found no imaginary mode at its own wavevectors."]}, "run_times": {"this_property": ["Drawing of randomly displaced supercells: 2 s on 4 vCPUs (Intel Xeon).", "r²SCAN+rVV10 single point, 162 runs: from 8 s (24 atoms, 12 k-points) to 24 s (40 atoms, 16 k-points) on 16 vCPUs, summing to 30 min.", "r²SCAN+rVV10 single point, 20 runs (24 atoms, 9 k-points): 12 to 23 s each on 4 vCPUs, summing to 5.5 min.", "r²SCAN DFPT permittivity and Born charges with their ground state (8 atoms, 5×5×5 k-mesh, 5×5×5 k-mesh for the density and further k-points of its own for the field's response): 47 s on 16 vCPUs (AMD EPYC).", "phono3py and FourPhonon, phonon Boltzmann transport with three-phonon scattering and randomly sampled four-phonon processes, after a fit of force constants to given forces (8 atoms, 1,210 three-phonon q-points): 2.2 min on 16 vCPUs (Intel Xeon).", "Together these used 9.2 vCPU-hours."]}}